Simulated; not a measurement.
{"formula": "Tl3CmBr6", "space_group": "P2_1/c", "property": "electric field gradients and quadrupole couplings", "method": {"name": "r²SCAN+rVV10", "program": "dft", "known_error": "In our tests on 74 crystals, none a known magnet or with a U, 83 quadrupole couplings lay typically 10% from the measured ones, but small ones can be far off, and in four salts with nearly degenerate d orbitals Fe's Mössbauer splittings were mostly 1.6 to 3 times too large."}, "notes": ["The gradients are for atoms at rest. Vzz is the tensor's principal value of largest size. A coupling is the size of eQVzz/h, for the isotope's tabulated quadrupole moment Q (Stone, IAEA, INDC(NDS)-0833, 2021). A site's number counts its element's sites in the structure's order.", "Spin–orbit coupling is left out, which can move the gradients at and beside Tl and Cm. In our tests it moved some heavy elements' by next to nothing, and Bi's in Bi₂Se₃ by over half.", "We haven't compared a gradient at Tl1 and Tl2 with measurement, so the known error doesn't cover it.", "The gradients are those of the magnetic state, whose order, uneven filling of the orbitals or slight distortion can give a site a gradient or an asymmetry that the structure's symmetry forbids. Where it makes a site's atoms differ, the largest is given. An NQR line leaves out the hyperfine field of that order, which would split it.", "The remaining notes are on the crystal's structure and ground state.", "Nearly all the compounds of Cm from which the hull is built are copies of like elements' compounds, so a missing competing phase is likelier than usual.", "Without spin–orbit coupling, the gap in r²SCAN+rVV10 of a halide of Tl or Pb is typically about 10% too narrow.", "With spin–orbit coupling a gap in r²SCAN+rVV10 is usually too narrow, so it needn't be nearer the real one than the gap without.", "r²SCAN+rVV10 can choose the wrong magnetic order, or give one to a crystal that really has none."], "caution": "The crystal's structure or ground state is in some doubt; see the notes after the results.", "values": {"sites": {"Tl1": {"Vzz_1e21_V_per_m2": 5.59, "asymmetry": 0.46}, "Tl2": {"Vzz_1e21_V_per_m2": 5.29, "asymmetry": 0.63}, "Cm": {"Vzz_1e21_V_per_m2": null}, "Br1": {"Vzz_1e21_V_per_m2": 5.78, "asymmetry": 0.19, "Vzz_axis": "at 22° to its shortest bond (to Cm)", "isotope": "79Br", "quadrupole_coupling_size_MHz": 43.2, "highest_NQR_line_MHz": 21.7}, "Br2": {"Vzz_1e21_V_per_m2": 9.25, "asymmetry": 0.44, "Vzz_axis": "towards a neighbouring Cm", "isotope": "79Br", "quadrupole_coupling_size_MHz": 69.1, "highest_NQR_line_MHz": 35.7}, "Br3": {"Vzz_1e21_V_per_m2": -7.17, "asymmetry": 0.12, "Vzz_axis": "at 79° to its shortest bond (to Cm)", "isotope": "79Br", "quadrupole_coupling_size_MHz": 53.5, "highest_NQR_line_MHz": 26.8}}}, "structure": {"cell": {"a": 7.452, "b": 8.62, "c": 12.658, "beta": 120.33}, "sites": [["Tl", "2a", 0, 0, 0], ["Tl", "4e", 0.1932, 0.1004, 0.7422], ["Cm", "2d", 0.5, 0, 0.5], ["Br", "4e", 0.1286, 0.1596, 0.4491], ["Br", "4e", 0.2797, 0.713, 0.4228], ["Br", "4e", 0.4194, 0.0635, 0.2588]], "relaxed_in": "r²SCAN+rVV10", "starting_structure": "a guess, made by putting other elements into another crystal's structure, with its cell estimated from like compounds, by learned potentials and a fit to DFT's volumes"}, "ground_state": {"method": "r²SCAN+rVV10", "program": "dft", "energy_above_hull_meV_per_atom": 43, "magnetic_order": "ferromagnetic", "kind_of_order_is_decided_in_this_method": false}, "notes_on_the_results": {"notes": ["In 10²¹ V/m², Vzz comes out as +3.66 (asymmetry 0.78) at Cm. That isn't given as a value, since the f shell may be partly filled, and this calculation can't be relied on for which of its orbitals are filled.", "By Löwdin's projections, Br1's p orbital along the axis of Vzz holds 1.74 electrons, and the two across it 1.80 each on average; Br2's p orbital along the axis of Vzz holds 1.72 electrons, and the two across it 1.83 each on average; Br3's p orbital along the axis of Vzz holds 1.84 electrons, and the two across it 1.75 each on average. These counts move charge from anions to cations, so they compare only between sites with like neighbours, and to about 0.03 electron. In our tests an imbalance of under 0.2 electron followed the gradient poorly.", "The remaining notes are on the crystal's structure and ground state.", "The magnetic order is undecided, since the lowest states are too close to rank with confidence. The spins lie 7.5 Å or more apart and hardly couple, so they would be paramagnetic at all but the lowest temperatures."]}, "run_times": {"this_property": ["r²SCAN+rVV10 single point with electric field gradients (20 atoms, 60 k-points, spin-polarised): 79 s on 16 vCPUs (Intel Xeon).", "r²SCAN+rVV10 single point (20 atoms, 60 k-points, spin-polarised): 1.8 min on 16 vCPUs (Intel Xeon).", "Together these used 50 vCPU-minutes."]}}